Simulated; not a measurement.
{"formula": "Rb2AuCl", "space_group": "Cmcm", "property": "orbital make-up of the electronic states", "method": {"name": "r²SCAN+rVV10, with Löwdin's projections of the states", "program": "our DFT code", "known_error": "In our tests on 61 crystals, our DFT code and VASP agreed within 0.05 eV on a centre and 1 point on a share nine times in ten, but another choice of orbitals often changes a share by 10 to 60% of itself, and typically moves a centre by 0.1 eV, or by 0.3 for an early metal's d and 0.7 for a metal's p."}, "notes": ["Our DFT code projects the states on free atoms' orbitals, made orthogonal by Löwdin's method, and our own script averages over energy, so counts and shares are approximate.", "A shell's centre is the mean energy of the middle 80% of its filled states, over all its element's atoms, and its marks are the means around their 10% and 90% points. Its count includes its share of the bonds, so a formally empty shell has one too.", "Energies are from the valence-band top, and states are counted down to −12 eV, or −17 for Rb 4p and Cl 3p. A shell may have gaps between its marks, so its centre is a mean and needn't be a level. Weight in a distant band can pull a mark far out, and the centre too.", "The shares of the highest filled and the lowest empty state are means over any states that are degenerate with them. Those within 0.3 eV can differ, since a flatter band nearby can outweigh that state.", "These states are calculated without spin–orbit coupling, which would split Au 5d and Rb 4p."], "caution": "Some of these results are doubtful; see the notes after them.", "structure": {"cell": {"a": 4.68, "b": 25.673, "c": 4.7}, "sites": [["Rb", "4c", 0, 0.0663, 0.25], ["Rb", "4c", 0, 0.3168, 0.25], ["Au", "4c", 0, 0.4661, 0.25], ["Cl", "4c", 0, 0.1903, 0.25]], "relaxed_in": "r²SCAN+rVV10", "starting_structure": "a calculated one from the Alexandria database"}, "values": {"filled_shells": {"Rb 4p": {"electrons_per_atom": 6.0, "centre_eV": -11.75, "lower_mark_eV": -11.9, "upper_mark_eV": -11.5}, "Au 5d": {"electrons_per_atom": 9.9, "centre_eV": -3.05, "lower_mark_eV": -3.9, "upper_mark_eV": -2.3}, "Cl 3p": {"electrons_per_atom": 5.8, "centre_eV": -3.94, "lower_mark_eV": -4.2, "upper_mark_eV": -3.8}}, "shares_within_0.3_eV_of_the_valence_band_top_percent": {"Au 5d": 4, "Cl 3p": 1, "the rest": 95}, "shares_within_0.3_eV_of_the_conduction_band_bottom_percent": {"Cl 3p": 2, "Au 5d": 1, "the rest": 98}, "shares_of_the_highest_filled_state_percent": {"Au 5d": 2, "Cl 3p": 1, "the rest": 97}, "shares_of_the_lowest_empty_state_percent": {"Cl 3p": 2, "the rest": 98}}, "ground_state": {"method": "r²SCAN+rVV10", "program": "our DFT code", "energy_above_hull_meV_per_atom": 17, "magnetic_order": "none"}, "notes_on_the_results": {"notes": ["The highest energy at which Rb 4p holds most of the states is −11.47 eV, and the next band begins 6.85 eV above that.", "The rest of the states lies in shells that aren't named, such as most elements' outer s, or in no orbital, as between the atoms. At the valence-band top and conduction-band bottom it is so large that the named shells are a poor description. Most metals' empty p shells aren't projected on, so their neighbours' counts and shares take in part of that weight.", "The remaining notes are on the crystal's structure and ground state.", "In our tests on compounds of Rh, Ir, Pd, Pt or Au with oxygen or a halogen, so narrow a gap in r²SCAN+rVV10 was typically 45 to 65% narrower than HSE06's, which may itself be too wide."]}, "run_times": {"this_property": ["Our DFT code, r²SCAN+rVV10 single point with density of states (8 atoms, 294 k-points, 12×12×12 k-mesh for the density of states): 25 s on 16 vCPUs (AMD EPYC)."]}}